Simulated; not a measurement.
{"formula": "Ba5SrS6", "space_group": "C2/m", "property": "orbital make-up of the electronic states", "method": {"name": "r²SCAN+rVV10, with Löwdin's projections of the states", "program": "our DFT code", "known_error": "In our tests on 61 crystals, our DFT code and VASP agreed within 0.05 eV on a centre and 1 point on a share nine times in ten, but another choice of orbitals often changes a share by 10 to 60% of itself, and typically moves a centre by 0.1 eV, or by 0.3 for an early metal's d and 0.7 for a metal's p."}, "notes": ["Our DFT code projects the states on free atoms' orbitals, made orthogonal by Löwdin's method, and our own script averages over energy, so counts and shares are approximate.", "A shell's centre is the mean energy of the middle 80% of its filled states, over all its element's atoms, and its marks are the means around their 10% and 90% points. Its count includes its share of the bonds, so a formally empty shell has one too.", "Energies are from the valence-band top, and states are counted down to −17 eV. A shell may have gaps between its marks, so its centre is a mean and needn't be a level. Weight in a distant band can pull a mark far out, and the centre too.", "The shares of the highest filled and the lowest empty state are means over any states that are degenerate with them. Those within 0.3 eV can differ, since a flatter band nearby can outweigh that state.", "The rest of the states lies in shells that aren't named, such as most elements' outer s, or in no orbital, as between the atoms. Most metals' empty p shells aren't projected on, so their neighbours' counts and shares take in part of that weight.", "The empty d shells of Ba and Sr are projected on for the shares, and not for the counts.", "The d shells of Ba and Sr are wide enough to take in part of the neighbours' states, so their weight in the filled states can be too high.", "These states are calculated without spin–orbit coupling, which would split Ba 5p.", "The remaining notes are on the crystal's structure and ground state.", "The gap in r²SCAN+rVV10 is typically 20 to 30% too narrow, by our tests."], "values": {"filled_shells": {"Ba 5p": {"electrons_per_atom": 6.0, "centre_eV": -11.5, "lower_mark_eV": -12.2, "upper_mark_eV": -10.3}, "S 3p": {"electrons_per_atom": 5.5, "centre_eV": -0.79, "lower_mark_eV": -1.5, "upper_mark_eV": -0.3}}, "shares_within_0.3_eV_of_the_valence_band_top_percent": {"S 3p": 90, "Ba 5d": 6, "Sr 4d": 1, "the rest": 4}, "shares_within_0.3_eV_of_the_conduction_band_bottom_percent": {"Ba 5d": 85, "Sr 4d": 11, "S 3p": 2, "the rest": 2}, "shares_of_the_highest_filled_state_percent": {"S 3p": 97, "the rest": 3}, "shares_of_the_lowest_empty_state_percent": {"Ba 5d": 87, "Sr 4d": 11, "the rest": 2}}, "structure": {"cell": {"a": 7.757, "b": 13.432, "c": 7.753, "beta": 109.51}, "sites": [["Ba", "2a", 0, 0, 0], ["Ba", "4g", 0, 0.3328, 0], ["Ba", "4h", 0, 0.1666, 0.5], ["Sr", "2d", 0, 0.5, 0.5], ["S", "4i", 0.2572, 0, 0.7452], ["S", "8j", 0.2439, 0.3378, 0.7451]], "relaxed_in": "r²SCAN+rVV10", "starting_structure": "a calculated one from the Alexandria database"}, "ground_state": {"method": "r²SCAN+rVV10", "program": "our DFT code", "energy_above_hull_meV_per_atom": 10, "magnetic_order": "none"}, "notes_on_the_results": {"notes": ["The highest energy at which Ba 5p holds most of the states is −11.26 eV, and the next band begins 0.50 eV above that."]}, "run_times": {"this_property": ["Our DFT code, r²SCAN+rVV10 single point with density of states, 2 runs (12 atoms, 4×4×4 k-mesh, 648-point k-mesh for the density of states): 38 to 45 s each on 16 vCPUs (AMD EPYC).", "Of these, the runs added for the analysis of the shells (methods run: r²SCAN+rVV10) used 10 vCPU-minutes.", "Of these, the runs added for the analysis of the band edges (methods run: r²SCAN+rVV10) used 12 vCPU-minutes.", "A calculation may also rest on runs that weren't added for it."]}}